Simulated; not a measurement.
{"formula": "AuCrGeS3", "space_group": "Cmcm", "property": "Bader charges", "method": {"name": "r²SCAN, with Bader's analysis of the density", "program": "our DFT code", "known_error": "In our tests on over 100 crystals, our DFT code's and VASP's mean charges of an element differed by 0.01 e in the median, and by about 0.3 e at most, in perchlorates, where our DFT code's match a calculation with all the electrons."}, "notes": ["Sites are numbered by element in the order of the structure's list, and are given only where an element's atoms differ by 0.05 e or more.", "A Bader charge is not an oxidation state: in a salt it's usually smaller, and in an alloy it also counts how the atoms share the space.", "Our own script averages the atoms' charges, and gives any maximum of the density on a bond between two like atoms of a non-metal or metalloid to those atoms.", "The values leave out spin–orbit coupling.", "The remaining notes are on the crystal's structure and ground state.", "r²SCAN can choose the wrong magnetic order, or give one to a crystal that really has none."], "caution": "The crystal's structure or ground state is in some doubt; see the notes after the results.", "values": {"mean_charges_e": {"Au": 0.07, "Cr": 1.42, "Ge": 0.94, "S": -0.81}, "charges_of_unlike_sites_e": {"S1": -0.87, "S2": -0.78}, "mean_basin_volumes_Å3": {"Au": 22.9, "Cr": 9.9, "Ge": 15.6, "S": 22.2}}, "structure": {"cell": {"a": 3.553, "b": 13.511, "c": 9.584}, "sites": [["Au", "4c", 0, 0.3308, 0.25], ["Cr", "4a", 0, 0, 0], ["Ge", "4c", 0, 0.6734, 0.25], ["S", "4c", 0, 0.0469, 0.25], ["S", "8f", 0, 0.3793, 0.0161]], "relaxed_in": "r²SCAN", "starting_structure": "a calculated one from the Open Quantum Materials Database"}, "ground_state": {"method": "r²SCAN", "program": "our DFT code", "energy_above_hull_meV_per_atom": 96, "magnetic_order": "antiferromagnetic"}, "notes_on_the_results": {"notes": ["The remaining notes are on the crystal's structure and ground state.", "In rougher runs, whose k-points may differ, another magnetic order lies only 1.7 meV per Cr above the one that is given, and has a gap in r²SCAN that is about 0.5 eV wider.", "Calculated moments can open a gap as narrow as this crystal's in one that is really a metal, as r²SCAN's do in TaSe₂, though a real gap may also be wider."]}, "run_times": {"this_property": ["Our DFT code, r²SCAN single point with Bader charges (24 atoms, 96 k-points, spin-polarised): 82 s on 16 vCPUs (AMD EPYC)."]}}